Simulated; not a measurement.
{"formula": "K2Li2TiSe4", "space_group": "I-42m", "property": "band gap", "method": {"name": "HSE06, without phonons or spin–orbit coupling, but for the values that name the coupling", "program": "dft", "known_error": "In our tests on 150 semiconductors to which it gave 1 to 4 eV, HSE06 missed the measured gap by 0.3 eV on average, and was up to about 1 eV too narrow in ionic ones."}, "notes": ["HSE06's band edges were sought on its k-mesh, at points where the ground state's bands lie at or near their edges, and where its own levels pointed to a narrower gap. So a place that symmetry doesn't fix is usually taken from those bands, and is only rough.", "Coordinates of k are in the reciprocal axes of the conventional cell."], "values": {"band_gap_eV": 3.23, "gap_type": "indirect", "valence_top_at": "zone-boundary point k = (0.5, 0, 0.5)", "conduction_bottom_at": "Γ", "least_direct_gap_eV": 3.42, "least_direct_gap_at": "near k = (0.53, 0, 0)", "band_gap_with_spin_orbit_eV": 3.21}, "structure": {"cell": {"a": 6.403, "c": 14.108}, "sites": [["K", "4e", 0, 0, 0.2786], ["Li", "4c", 0, 0.5, 0], ["Ti", "2a", 0, 0, 0], ["Se", "8i", 0.2181, 0.2181, 0.0934]], "relaxed_in": "r²SCAN+rVV10", "starting_structure": "a calculated one, made by putting other elements into a structure from the Materials Project or the Crystallography Open Database and relaxing it with the learned potential PET-OMat"}, "ground_state": {"method": "r²SCAN+rVV10", "program": "dft", "energy_above_hull_meV_per_atom": 70, "band_gap_eV": 2.52, "magnetic_order": "none"}, "notes_on_the_results": {"notes": ["The gap with spin–orbit coupling is HSE06's, less the 0.02 eV that the coupling takes from the gap in r²SCAN on this structure.", "The remaining notes are on the crystal's structure and ground state.", "The crystal lies 70 meV per atom above another structure of this formula, one from our own calculations in space group P2/c."]}, "run_times": {"this_property": ["HSE06 single point with band energies (9 atoms, 32 k-points, bands at 4 k-points): 28 s on 16 vCPUs (Intel Xeon).", "r²SCAN single point, 2 runs (9 atoms): 10 s (147 k-points) and 17 s (32 k-points) on 4 vCPUs.", "r²SCAN single point with band energies, 3 runs (9 atoms, 32 k-points): from 8 s (bands at 15 k-points) to 41 s (bands at 40 k-points) on 4 vCPUs, summing to 84 s.", "r²SCAN+SOC single point with band energies (9 atoms, 32 k-points, with a search for the band edges over many further k-points): 48 s on 16 vCPUs (Intel Xeon).", "Together these used 28 vCPU-minutes.", "Of these, the runs added for a study of the band edges with spin–orbit coupling (methods run: r²SCAN, r²SCAN+SOC) used 20 vCPU-minutes.", "A calculation may also rest on runs that weren't added for it."]}}